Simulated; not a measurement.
{"formula": "Rb4KReO6", "space_group": "C2/m", "property": "band gap", "method": {"name": "HSE06, without phonons or spin–orbit coupling, but for the values that name the coupling", "program": "dft", "known_error": "In our tests on 25 oxides of early transition metals to which it gave 2 to 4 eV, HSE06 missed the measured gap, mostly an edge of absorption, by 0.4 eV on average, and was usually too wide."}, "notes": ["HSE06's band edges were sought on its k-mesh, at points where the ground state's bands lie at or near their edges, and where its own levels pointed to a narrower gap. So a place that symmetry doesn't fix is usually taken from those bands, and is only rough.", "The change that spin–orbit coupling makes to the gap is from HSE06 made self-consistent with it.", "Coordinates of k are in the reciprocal axes of the conventional cell."], "structure": {"cell": {"a": 6.609, "b": 11.369, "c": 6.394, "beta": 112.99}, "sites": [["Rb", "4g", 0, 0.3304, 0], ["Rb", "4h", 0, 0.1664, 0.5], ["K", "2a", 0, 0, 0], ["Re", "2d", 0, 0.5, 0.5], ["O", "4i", 0.3308, 0, 0.6796], ["O", "8j", 0.186, 0.3821, 0.691]], "relaxed_in": "r²SCAN", "starting_structure": "a calculated one from the Open Quantum Materials Database"}, "values": {"band_gap_eV": 3.71, "gap_type": "indirect", "valence_top_at": "near k = (0.15, 0, 0.27)", "conduction_bottom_at": "zone-boundary point k = (0, 1, 0)", "least_direct_gap_eV": 3.75, "least_direct_gap_at": "zone-boundary point k = (0, 1, 0)", "band_gap_with_spin_orbit_eV": 3.65, "least_direct_gap_with_spin_orbit_eV": 3.69}, "ground_state": {"method": "r²SCAN", "program": "dft", "energy_above_hull_meV_per_atom": 3, "band_gap_eV": 2.74, "band_gap_with_spin_orbit_eV": 2.68, "magnetic_order": "none"}, "run_times": {"this_property": ["HSE06 single point with band energies, 2 runs (12 atoms): 12 s (40 k-points, bands at 4 k-points) and 23 s (3×3×3 k-mesh, bands at 2 k-points) on 16 vCPUs (Intel Xeon).", "HSE06+SOC single point with band energies (12 atoms, 3×3×3 k-mesh, bands at 2 k-points): 1.7 min on 16 vCPUs (Intel Xeon).", "Together these used 37 vCPU-minutes."]}}